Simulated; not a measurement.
{"series": "Responses to fields and strains: ZnO with n Ge on cation sites and n cation vacancies, in a cell of 48 formula units, stress-free", "what_changes": "the number n", "about": "These values are gathered from the members' own records, and the series may have further members that aren't given here. A pair of members is compared in the methods that have both. The methods disagree on it if two put it in opposite orders, each by more than any stated margin, and it's otherwise too close to tell if one is within that margin. Signs are counted likewise. A percentage is null where the mean size is within the margin. Agreement between methods doesn't show that they're right.", "quantities": [{"quantity": "the wurtzite phase's static permittivity along c", "methods_and_checks": ["DFT, for one domain at 0 K, from structures that the learned potential PET-MAD proposed. Each functional has its own relaxations. Against measurements, the static permittivity of stress-free cells in r²SCAN+rVV10 had errors of +12 to +18% (2 values) in ZnO and its alloys."], "members": [{"member": "n = 0 (Zn48O48)", "r²SCAN+rVV10": 9.52, "r²SCAN": 9.65, "PBEsol": 10.86, "LDA": 10.11, "HSE06": 9.04}, {"member": "n = 1 (Zn46GeO48)", "r²SCAN+rVV10": 9.92, "r²SCAN": 10.04, "PBEsol": 11.26, "LDA": 10.53, "HSE06": 9.45}, {"member": "n = 2 (Zn44Ge2O48)", "note": "Its own record lists a doubt. In PBEsol the wurtzite phase's gap is under 0.6 eV, where a functional's error in the gap can weigh heavily on the responses.", "r²SCAN+rVV10": 10.29, "r²SCAN": 10.44, "PBEsol": 11.62, "LDA": 10.9, "HSE06": 9.96}], "agreement": {"margin": 0.05, "all methods": {"on_each_member's_sign": {"agree": 3, "disagree": 0}, "on_each_pair's_order": {"agree": 3, "disagree": 0}}, "r²SCAN against r²SCAN+rVV10": {"on_each_member's_sign": {"agree": 3, "disagree": 0}, "on_each_pair's_order": {"agree": 3, "disagree": 0}, "mean_difference": 0.133, "mean_absolute_difference_as_percent_of_the_mean_size": 1.3, "mean_absolute_difference_in_changes_between_members_as_percent_of_their_mean_size": 3.9}, "PBEsol against r²SCAN+rVV10": {"on_each_member's_sign": {"agree": 3, "disagree": 0}, "on_each_pair's_order": {"agree": 3, "disagree": 0}, "mean_difference": 1.34, "mean_absolute_difference_as_percent_of_the_mean_size": 13.5, "mean_absolute_difference_in_changes_between_members_as_percent_of_their_mean_size": 1.3}, "LDA against r²SCAN+rVV10": {"on_each_member's_sign": {"agree": 3, "disagree": 0}, "on_each_pair's_order": {"agree": 3, "disagree": 0}, "mean_difference": 0.603, "mean_absolute_difference_as_percent_of_the_mean_size": 6.1, "mean_absolute_difference_in_changes_between_members_as_percent_of_their_mean_size": 2.6}, "HSE06 against r²SCAN+rVV10": {"on_each_member's_sign": {"agree": 3, "disagree": 0}, "on_each_pair's_order": {"agree": 3, "disagree": 0}, "mean_difference": -0.427, "mean_absolute_difference_as_percent_of_the_mean_size": 4.3, "mean_absolute_difference_in_changes_between_members_as_percent_of_their_mean_size": 19.5}}}, {"quantity": "the wurtzite phase's e33, in C/m²", "methods_and_checks": ["DFT, for one domain at 0 K, from structures that the learned potential PET-MAD proposed. Each functional has its own relaxations. Against measurements, the constants e of stress-free cells in r²SCAN+rVV10 had errors of +9 to +43% (3 values) in ZnO and its alloys."], "members": [{"member": "n = 0 (Zn48O48)", "r²SCAN+rVV10": 1.33, "r²SCAN": 1.26, "PBEsol": 1.25, "LDA": 1.32, "HSE06": 1.16}, {"member": "n = 1 (Zn46GeO48)", "r²SCAN+rVV10": 1.31, "r²SCAN": 1.24, "PBEsol": 1.22, "LDA": 1.29, "HSE06": 1.15}, {"member": "n = 2 (Zn44Ge2O48)", "note": "Its own record lists a doubt. In PBEsol the wurtzite phase's gap is under 0.6 eV, where a functional's error in the gap can weigh heavily on the responses.", "r²SCAN+rVV10": 1.32, "r²SCAN": 1.24, "PBEsol": 1.21, "LDA": 1.29, "HSE06": 1.12}], "agreement": {"margin": 0.015, "all methods": {"on_each_member's_sign": {"agree": 3, "disagree": 0}, "on_each_pair's_order": {"agree": 0, "disagree": 0, "too_close_to_tell": 3}}, "r²SCAN against r²SCAN+rVV10": {"on_each_member's_sign": {"agree": 3, "disagree": 0}, "on_each_pair's_order": {"agree": 1, "disagree": 0, "too_close_to_tell": 2}, "mean_difference": -0.0733, "mean_absolute_difference_as_percent_of_the_mean_size": 5.6, "mean_absolute_difference_in_changes_between_members_as_percent_of_their_mean_size": null}, "PBEsol against r²SCAN+rVV10": {"on_each_member's_sign": {"agree": 3, "disagree": 0}, "on_each_pair's_order": {"agree": 1, "disagree": 0, "too_close_to_tell": 2}, "mean_difference": -0.0933, "mean_absolute_difference_as_percent_of_the_mean_size": 7.1, "mean_absolute_difference_in_changes_between_members_as_percent_of_their_mean_size": null}, "LDA against r²SCAN+rVV10": {"on_each_member's_sign": {"agree": 3, "disagree": 0}, "on_each_pair's_order": {"agree": 1, "disagree": 0, "too_close_to_tell": 2}, "mean_difference": -0.02, "mean_absolute_difference_as_percent_of_the_mean_size": 1.5, "mean_absolute_difference_in_changes_between_members_as_percent_of_their_mean_size": null}, "HSE06 against r²SCAN+rVV10": {"on_each_member's_sign": {"agree": 3, "disagree": 0}, "on_each_pair's_order": {"agree": 0, "disagree": 0, "too_close_to_tell": 3}, "mean_difference": -0.177, "mean_absolute_difference_as_percent_of_the_mean_size": 13.4, "mean_absolute_difference_in_changes_between_members_as_percent_of_their_mean_size": null}}}, {"quantity": "the wurtzite phase's d33 with its plane clamped, in pm/V", "methods_and_checks": ["DFT, for one domain at 0 K, from structures that the learned potential PET-MAD proposed. Each functional has its own relaxations. Against measurements, the constants d of stress-free cells in r²SCAN+rVV10 had errors of +71 to +122% (2 values) in ZnO and its alloys."], "members": [{"member": "n = 0 (Zn48O48)", "r²SCAN+rVV10": 5.95, "r²SCAN": 5.71, "PBEsol": 5.75, "LDA": 5.51, "HSE06": 5.3}, {"member": "n = 1 (Zn46GeO48)", "r²SCAN+rVV10": 6.33, "r²SCAN": 6.02, "PBEsol": 6.04, "LDA": 5.81, "HSE06": 5.6}, {"member": "n = 2 (Zn44Ge2O48)", "note": "Its own record lists a doubt. In PBEsol the wurtzite phase's gap is under 0.6 eV, where a functional's error in the gap can weigh heavily on the responses.", "r²SCAN+rVV10": 6.86, "r²SCAN": 6.43, "PBEsol": 6.48, "LDA": 6.33, "HSE06": 5.86}], "agreement": {"margin": 0.05, "all methods": {"on_each_member's_sign": {"agree": 3, "disagree": 0}, "on_each_pair's_order": {"agree": 3, "disagree": 0}}, "r²SCAN against r²SCAN+rVV10": {"on_each_member's_sign": {"agree": 3, "disagree": 0}, "on_each_pair's_order": {"agree": 3, "disagree": 0}, "mean_difference": -0.327, "mean_absolute_difference_as_percent_of_the_mean_size": 5.1, "mean_absolute_difference_in_changes_between_members_as_percent_of_their_mean_size": 20.9}, "PBEsol against r²SCAN+rVV10": {"on_each_member's_sign": {"agree": 3, "disagree": 0}, "on_each_pair's_order": {"agree": 3, "disagree": 0}, "mean_difference": -0.29, "mean_absolute_difference_as_percent_of_the_mean_size": 4.5, "mean_absolute_difference_in_changes_between_members_as_percent_of_their_mean_size": 19.8}, "LDA against r²SCAN+rVV10": {"on_each_member's_sign": {"agree": 3, "disagree": 0}, "on_each_pair's_order": {"agree": 3, "disagree": 0}, "mean_difference": -0.497, "mean_absolute_difference_as_percent_of_the_mean_size": 7.8, "mean_absolute_difference_in_changes_between_members_as_percent_of_their_mean_size": 9.9}, "HSE06 against r²SCAN+rVV10": {"on_each_member's_sign": {"agree": 3, "disagree": 0}, "on_each_pair's_order": {"agree": 3, "disagree": 0}, "mean_difference": -0.793, "mean_absolute_difference_as_percent_of_the_mean_size": 12.4, "mean_absolute_difference_in_changes_between_members_as_percent_of_their_mean_size": 38.5}}}, {"quantity": "the wurtzite phase's thickness coupling kt², in %", "methods_and_checks": ["DFT, for one domain at 0 K, from structures that the learned potential PET-MAD proposed. Each functional has its own relaxations. This quantity wasn't checked against measurements in ZnO."], "members": [{"member": "n = 0 (Zn48O48)", "r²SCAN+rVV10": 8.6, "r²SCAN": 7.8, "PBEsol": 6.9, "LDA": 7.5, "HSE06": 7.1}, {"member": "n = 1 (Zn46GeO48)", "r²SCAN+rVV10": 8.6, "r²SCAN": 7.8, "PBEsol": 6.9, "LDA": 7.4, "HSE06": 7.1}, {"member": "n = 2 (Zn44Ge2O48)", "note": "Its own record lists a doubt. In PBEsol the wurtzite phase's gap is under 0.6 eV, where a functional's error in the gap can weigh heavily on the responses.", "r²SCAN+rVV10": 9.0, "r²SCAN": 7.9, "PBEsol": 7.1, "LDA": 7.8, "HSE06": 7.0}], "agreement": {"margin": 0.15, "all methods": {"on_each_member's_sign": {"agree": 3, "disagree": 0}, "on_each_pair's_order": {"agree": 0, "disagree": 0, "too_close_to_tell": 3}}, "r²SCAN against r²SCAN+rVV10": {"on_each_member's_sign": {"agree": 3, "disagree": 0}, "on_each_pair's_order": {"agree": 0, "disagree": 0, "too_close_to_tell": 3}, "mean_difference": -0.9, "mean_absolute_difference_as_percent_of_the_mean_size": 10.3, "mean_absolute_difference_in_changes_between_members_as_percent_of_their_mean_size": 75.0}, "PBEsol against r²SCAN+rVV10": {"on_each_member's_sign": {"agree": 3, "disagree": 0}, "on_each_pair's_order": {"agree": 2, "disagree": 0, "too_close_to_tell": 1}, "mean_difference": -1.77, "mean_absolute_difference_as_percent_of_the_mean_size": 20.2, "mean_absolute_difference_in_changes_between_members_as_percent_of_their_mean_size": 50.0}, "LDA against r²SCAN+rVV10": {"on_each_member's_sign": {"agree": 3, "disagree": 0}, "on_each_pair's_order": {"agree": 2, "disagree": 0, "too_close_to_tell": 1}, "mean_difference": -1.17, "mean_absolute_difference_as_percent_of_the_mean_size": 13.4, "mean_absolute_difference_in_changes_between_members_as_percent_of_their_mean_size": 25.0}, "HSE06 against r²SCAN+rVV10": {"on_each_member's_sign": {"agree": 3, "disagree": 0}, "on_each_pair's_order": {"agree": 0, "disagree": 0, "too_close_to_tell": 3}, "mean_difference": -1.67, "mean_absolute_difference_as_percent_of_the_mean_size": 19.1, "mean_absolute_difference_in_changes_between_members_as_percent_of_their_mean_size": 125.0}}}, {"quantity": "the wurtzite phase's C33, in GPa", "methods_and_checks": ["DFT, for one domain at 0 K, from structures that the learned potential PET-MAD proposed. Each functional has its own relaxations. Against measurements, the stiffness of stress-free cells in r²SCAN+rVV10 had errors of −19 to +14% (5 values) in ZnO and its alloys."], "members": [{"member": "n = 0 (Zn48O48)", "r²SCAN+rVV10": 223.0, "r²SCAN": 221.0, "PBEsol": 217.0, "LDA": 239.0, "HSE06": 219.0}, {"member": "n = 1 (Zn46GeO48)", "r²SCAN+rVV10": 207.0, "r²SCAN": 206.0, "PBEsol": 202.0, "LDA": 222.0, "HSE06": 205.0}, {"member": "n = 2 (Zn44Ge2O48)", "note": "Its own record lists a doubt. In PBEsol the wurtzite phase's gap is under 0.6 eV, where a functional's error in the gap can weigh heavily on the responses.", "r²SCAN+rVV10": 192.0, "r²SCAN": 192.0, "PBEsol": 187.0, "LDA": 205.0, "HSE06": 192.0}], "agreement": {"margin": 1.5, "all methods": {"on_each_member's_sign": {"agree": 3, "disagree": 0}, "on_each_pair's_order": {"agree": 3, "disagree": 0}}, "r²SCAN against r²SCAN+rVV10": {"on_each_member's_sign": {"agree": 3, "disagree": 0}, "on_each_pair's_order": {"agree": 3, "disagree": 0}, "mean_difference": -1.0, "mean_absolute_difference_as_percent_of_the_mean_size": 0.5, "mean_absolute_difference_in_changes_between_members_as_percent_of_their_mean_size": 6.5}, "PBEsol against r²SCAN+rVV10": {"on_each_member's_sign": {"agree": 3, "disagree": 0}, "on_each_pair's_order": {"agree": 3, "disagree": 0}, "mean_difference": -5.33, "mean_absolute_difference_as_percent_of_the_mean_size": 2.6, "mean_absolute_difference_in_changes_between_members_as_percent_of_their_mean_size": 3.2}, "LDA against r²SCAN+rVV10": {"on_each_member's_sign": {"agree": 3, "disagree": 0}, "on_each_pair's_order": {"agree": 3, "disagree": 0}, "mean_difference": 14.7, "mean_absolute_difference_as_percent_of_the_mean_size": 7.1, "mean_absolute_difference_in_changes_between_members_as_percent_of_their_mean_size": 9.7}, "HSE06 against r²SCAN+rVV10": {"on_each_member's_sign": {"agree": 3, "disagree": 0}, "on_each_pair's_order": {"agree": 3, "disagree": 0}, "mean_difference": -2.0, "mean_absolute_difference_as_percent_of_the_mean_size": 1.0, "mean_absolute_difference_in_changes_between_members_as_percent_of_their_mean_size": 12.9}}}]}